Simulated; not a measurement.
{"formula": "BSb", "space_group": "F-43m", "property": "relaxed structure and ground state", "method": {"name": "rVV10", "program": "VASP 6.6.1", "in_general": "The crystal is relaxed with density functional theory in VASP, a plane-wave PAW code, using rVV10, a nonlocal van der Waals functional, with spin. DFT starts from a learned potential's guess (PET-MAD or PET-OMat) where that lies near the starting structure, and from the starting structure too where the guess goes far. A few collinear magnetic orders are tried wherever a moment survives, and the relaxation keeps the starting symmetry unless such an order lowers it. All this is at 0 K, for perfectly ordered crystals, without zero-point energy, spin–orbit coupling or a Hubbard U. VASP gives the energies, forces and stresses, and our own optimiser moves the atoms and the cell, with the stress corrected for the finite cutoff."}, "values": {"volume_Å3_per_atom": 18.63, "density_g_per_cm3": 5.91, "formation_energy_eV_per_atom": 0.402, "band_gap_eV": 0.82, "least_direct_gap_eV": 2.28, "magnetic_order": "none"}, "structure": {"cell": {"a": 5.302}, "sites": [["B", "4a", 0, 0, 0], ["Sb", "4c", 0.25, 0.25, 0.25]], "relaxed_in": "rVV10", "starting_structure": "a calculated one from the Materials Project", "before_relaxation": {"space_group": "F-43m", "cell": {"a": 5.282}, "sites": [["B", "4a", 0, 0, 0], ["Sb", "4c", 0.25, 0.25, 0.25]]}}, "notes_on_the_results": {"notes": ["Relaxed BSb: space group F-43m, 2 atoms in the primitive cell, 18.63 Å³ per atom, 5.91 g/cm³", "Neighbours: B has 4 Sb at 2.30 Å. Sb has 4 B at 2.30 Å [SbB₄ tetrahedron]. The shortest Sb–Sb distance is 3.75 Å.", "Formation energy: 0.402 eV per atom, from α-rhombohedral B (space group R-3m) and rhombohedral Sb (space group R-3m).", "Magnetism: no moments survive from a start with parallel spins.", "Band gap (rVV10): 0.82 eV, indirect, from Γ to a point near k = (0.86, 0, 0). The least direct gap is 2.28 eV, at Γ. Here k is in the reciprocal axes of the conventional cell."]}, "run_times": {"this_calculation": ["The learned potential PET-MAD, first guess at the structure, which DFT may not use (2 atoms): 13 s on 4 vCPUs (AMD EPYC).", "VASP, rVV10 single point, 2 runs (2 atoms): 11 s (8×8×8 k-mesh) and 12 s (5×5×5 k-mesh, spin-polarised, light settings) on 16 vCPUs (Intel Xeon).", "The learned potential PET-OMat, finite-difference Hessian to precondition DFT's relaxation (2 atoms): 11 s on 4 vCPUs (AMD EPYC).", "VASP, rVV10 relaxation (2 atoms, 6×6×6 k-mesh, 3 steps): 21 s on 16 vCPUs (Intel Xeon).", "VASP, rVV10 single point with band energies (2 atoms, 8×8×8 k-mesh, bands at 116 k-points): 19 s on 16 vCPUs (Intel Xeon).", "Together these used 18 vCPU-minutes."]}}